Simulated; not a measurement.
{"what": "The least recoil energy that knocks Br off a surface, as in sputtering and in the ion step of plasma atomic layer etching", "surface": "a rearranged form of bare monoclinic HfO₂(001), then modified (O replaced by 2 Br: 3 in the cell, or 2.8 per nm²)", "kick": "It's given to the Br atom, along the outward normal.", "series": "Other records change the material, its ending, the modifier, its coverage, the kicked atoms or the angle.", "method": "Born–Oppenheimer molecular dynamics in plane-wave PAW DFT, with r²SCAN in VASP, a cutoff of 400 eV and no dipole correction. It has Γ alone, Gaussian smearing of 0.08 eV, whose free energy it follows, and the PAW files Br, Hf_pv and O.", "search": "The kicked atoms are given one common velocity, and the rest start still, at 0 K. Velocity Verlet moves them on VASP's forces, with no thermostat and a time step that keeps each move under about 0.1 Å. As bonds stretch, the electrons are solved again from spin-polarised starts, and a lower state is taken. A trial near the threshold then goes back to about where that state became the lower. The energy that it still gains is added to the outward motion of the kicked atoms and their ligands. A trial ends once the leading atom has turned back, or has come clear, with whatever it carries, by 2.5 Å more than the covalent radii's sum and at least 4 Å, or by 0.8 Å less once it's over the whole slab and pulled by under 0.2 eV/Å. One that does neither in 1.6 ps or 700 steps, or that nears the slab's next image, counts as not leaving. One that is clear counts as leaving if it has energy to spare. That is its kinetic energy along the normal, less the binding that remains and the numerical drift of the total energy, of which a hot molecule, or one with atoms that weren't kicked, is charged only its rise's share. The binding comes from the slab and the fragment calculated apart, each neutral and as it stands. Kicks are tried until one that takes it off and one that doesn't lie within 6%. That assumes that a stronger kick never does less, which can fail where the atom runs into others or can take them with it. Where that seemed likely, a weaker kick was tried too.", "limits": "This is one site and one direction, and counts only the first flight. What leaves is taken to be neutral, and the electrons stay in their lowest state that was found. Their total spin is free to change, which a real flight may be too quick for, and would then cost more. There are no vibrations, which would spread the threshold, and no spin–orbit coupling, which would lower it for a heavy open-shell atom. It isn't the ion energy at which sputtering begins, since an ion passes on only part of its energy, and that has to be turned outwards.", "check_against_measurements": "Three thresholds in r²SCAN were checked against electron-beam damage. A threshold's largest part is the energy to free an atom, which was checked by 24 elements' cohesive energies, without zero-point or spin–orbit terms. In r²SCAN those are a mean of 0.36 eV (6%) off, and the differences between elements 0.51 eV (25%), of which 94% have the right sign. The three thresholds meet the marks that were set beforehand, and those differences miss theirs, of 20%. Neither check has a surface of this sort, so it's unchecked.", "slab": "Hf₃₂Br₆O₆₁, over 106 Å². The slab was cut from the bulk crystal, with 4 trilayers, of which the lowest is held. Its back is bare and relaxed. All that, and any count in its name, describes the surface as it was first made. A further search with nothing added, on learned potentials and then in DFT, found a rearranged form, which is the start here. Its energy against the first, in eV a cell, is -0.35 in r²SCAN+rVV10, -0.07 in RPBE and -0.15 in rev-vdW-DF2. Back bonds broken: 2 Hf–O. New ones: 2 Hf–O. A real surface needn't have this form. The modified layer is the lowest, in r²SCAN+rVV10 in our DFT code, of those that learned potentials proposed after 6,020 trial structures. A plasma leaves a layer that is less ordered, and often thicker. Its lattice is r²SCAN+rVV10's, from our DFT code. Its free atoms were relaxed in r²SCAN in VASP, to a largest force of 0.03 eV/Å.", "threshold_in_r²SCAN": {"eV": 5.58, "between_eV": [5.298, 5.589], "found": "where the spare energy vanishes, by interpolation", "the_Br_leaves_just_above_it_as": "Br", "ratio_to_the_frozen_removal_energy": 1.11}, "doubts": ["Some of these results are doubtful; see the notes after them."], "the_kicked_atoms": {"about": "In r²SCAN, before the kick. Bonds are judged by distance, up to 1.25 times the covalent radii's sum, but none is counted between a compound's cations, and only one for an H on a non-metal. Bader's charges scatter by about 0.1 e between like atoms.", "kicked_mass_Da": 79.9, "depth_of_the_Br_under_the_highest_atom_Å": 0.0, "bonds_to_the_rest_Å": {"Br–Hf": [2.51]}, "Bader_charges_e": {"the_kicked_Br": -0.6, "mean_of_the_atoms_that_hold_it": {"Hf": 2.44}}, "the_slab's_gap_on_these_k_points_eV": 3.97}, "frozen_removal_energy": {"about": "The energy to take the kicked atoms far away with every atom frozen, theirs and the slab's, as single points on the r²SCAN structure. The slab and the free atoms are each neutral, and each the lowest that a few starting spins led to. The other methods start from r²SCAN's electronic states, and only rVV10 has long-range dispersion. Nothing relaxes, so it's more than a desorption energy.", "eV": {"r²SCAN": 5.02, "r²SCAN+rVV10": 5.13, "PBEsol": 5.12, "RPBE": 4.61, "HSE06": 4.9}, "the_methods": "agree that it costs energy", "spread_eV": 0.52, "spread_%_of_r²SCAN's": 10.4, "moments_in_r²SCAN_μB": {"free Br": 1, "the slab that is left": 1.0}}, "trials_in_r²SCAN": [{"kick_eV": 5.298, "outcome": "Br comes clear, but would fall back", "after_fs": 147, "steps_calculated": 57, "highest_rise_Å": 3.2, "kinetic_energy_along_the_normal_eV": 0.73, "binding_that_remains_eV": 0.98, "spare_eV": -0.32, "gained_by_changes_of_spin_state_eV": 0.03, "drift_of_the_total_energy_%_of_the_kick": 1.3}, {"kick_eV": 5.589, "outcome": "Br leaves", "after_fs": 134, "steps_calculated": 51, "highest_rise_Å": 3.2, "kinetic_energy_along_the_normal_eV": 1.04, "binding_that_remains_eV": 0.95, "spare_eV": 0.01, "gained_by_changes_of_spin_state_eV": 0.04, "drift_of_the_total_energy_%_of_the_kick": 1.4}, {"kick_eV": 5.896, "outcome": "Br leaves", "after_fs": 124, "steps_calculated": 50, "highest_rise_Å": 3.19, "kinetic_energy_along_the_normal_eV": 1.37, "binding_that_remains_eV": 0.95, "spare_eV": 0.34, "gained_by_changes_of_spin_state_eV": 0.03, "drift_of_the_total_energy_%_of_the_kick": 1.3}, {"kick_eV": 7.334, "outcome": "Br leaves", "after_fs": 98, "steps_calculated": 41, "highest_rise_Å": 3.17, "kinetic_energy_along_the_normal_eV": 2.88, "binding_that_remains_eV": 0.98, "spare_eV": 1.83, "gained_by_changes_of_spin_state_eV": 0.02, "drift_of_the_total_energy_%_of_the_kick": 0.9}], "the_slowest_flight_that_left": {"about": "In r²SCAN, after the kick of 5.589 eV. The rise, the kinetic energy and the pull are along the normal, for the centre of mass of the kicked atoms with any ligands that hung on them, less any that have broken away. Their moment is that within the PAW spheres, which hold only part of it.", "columns": ["fs", "rise_Å", "kinetic_energy_eV", "the_cell's_potential_energy_eV", "pull_back_eV_per_Å", "moment_μB"], "rows": [[15.37, 0.55, 4.7, 0.88, 2.33, 0.0], [32.37, 1.08, 3.52, 2.01, 2.01, 0.0], [50.37, 1.57, 2.63, 2.87, 1.61, 0.0], [71.37, 2.06, 1.93, 3.57, 1.22, 0.0], [95.37, 2.54, 1.41, 4.11, 0.92, 0.0], [122.37, 3.0, 1.12, 4.4, 0.48, 0.3]], "hardest_pull_eV_per_Å": 2.33, "at_a_rise_of_Å": 0.55, "as_Br_comes_clear": {"angle_from_the_normal_deg": 6, "kinetic_energy_of_its_sideways_motion_eV": 0.01, "kinetic_energy_of_the_slab_eV": 0.13, "largest_move_of_an_atom_of_the_slab_Å": 0.24}}, "least_energy_of_a_particle_that_could_give_the_kick": {"about": "By the kinematics of one elastic head-on collision, from the r²SCAN threshold. They hold only for one direct hit from behind the atom, as by an electron that has crossed a thin foil, and aren't thresholds for a plasma's ions.", "an_ion_eV": {"He": 30.7, "Ne": 8.66, "Ar": 6.28, "Kr": 5.58, "Xe": 5.93}, "an_electron_keV": 174.0}, "tests_of_the_method": {"The frozen removal energy in r²SCAN on a shifted 2×2 mesh": {"eV": 5.04, "difference_eV": 0.01, "difference_%": 0.2}}, "structure": {"about": "In Å, with atoms counted from 0.", "cell": [[10.179, 0.0, 0.0], [0.0, 10.368, 0.0], [0.0, 0.0, 26.6]], "symbols": ["O", "O", "O", "O", "O", "O", "O", "O", "Hf", "Hf", "Hf", "Hf", "Hf", "Hf", "Hf", "Hf", "O", "O", "O", "O", "O", "O", "O", "O", "O", "O", "O", "O", "O", "O", "O", "O", "Hf", "Hf", "Hf", "Hf", "Hf", "Hf", "Hf", "Hf", "O", "O", "O", "O", "O", "O", "O", "O", "O", "O", "O", "O", "O", "O", "O", "O", "Hf", "Hf", "Hf", "Hf", "Hf", "Hf", "Hf", "Hf", "O", "O", "O", "O", "O", "O", "O", "O", "O", "O", "O", "O", "O", "O", "O", "O", "Hf", "Hf", "Hf", "Hf", "Hf", "Hf", "Hf", "Hf", "O", "O", "O", "O", "O", "Br", "Br", "Br", "Br", "Br", "Br"], "positions": [[4.043, 3.686, 2.0], [4.043, 8.87, 2.0], [9.132, 3.686, 2.0], [9.132, 8.87, 2.0], [1.29, 1.035, 2.263], [1.29, 6.219, 2.263], [6.38, 1.035, 2.263], [6.38, 6.219, 2.263], [2.806, 4.949, 2.895], [2.806, 10.134, 2.895], [7.896, 4.949, 2.895], [7.896, 10.134, 2.895], [0.106, 2.399, 3.099], [0.106, 7.583, 3.099], [5.196, 2.399, 3.099], [5.196, 7.583, 3.099], [1.55, 3.67, 3.667], [1.55, 8.854, 3.667], [6.64, 3.67, 3.667], [6.64, 8.854, 3.667], [3.633, 1.3, 3.998], [3.633, 6.484, 3.998], [8.723, 1.3, 3.998], [8.723, 6.484, 3.998], [3.922, 3.971, 4.576], [3.926, 9.167, 4.573], [9.011, 3.979, 4.549], [9.01, 9.17, 4.592], [0.851, 1.623, 5.015], [0.849, 6.813, 5.011], [5.947, 1.614, 5.003], [5.956, 6.789, 4.993], [2.473, 2.812, 5.455], [2.47, 7.996, 5.441], [7.565, 2.814, 5.446], [7.57, 7.991, 5.459], [4.754, 0.226, 5.819], [4.757, 5.406, 5.817], [9.842, 0.233, 5.846], [9.823, 5.398, 5.804], [1.257, 4.21, 6.24], [1.273, 9.409, 6.248], [6.312, 4.143, 6.296], [6.349, 9.393, 6.245], [3.181, 1.293, 6.751], [3.168, 6.475, 6.702], [8.247, 1.297, 6.759], [8.263, 6.449, 6.703], [3.569, 3.811, 7.15], [3.61, 9.018, 7.132], [8.707, 3.829, 7.077], [8.704, 8.967, 7.177], [0.414, 0.94, 7.714], [0.397, 6.103, 7.708], [5.531, 0.976, 7.713], [5.507, 6.156, 7.639], [2.04, 4.953, 8.04], [2.065, 10.159, 8.047], [7.2, 4.973, 8.063], [7.18, 10.101, 8.074], [4.329, 2.394, 8.48], [4.328, 7.561, 8.408], [9.255, 2.383, 8.501], [9.399, 7.5, 8.54], [0.789, 3.532, 8.848], [0.936, 8.668, 8.827], [5.703, 3.822, 8.969], [6.005, 8.652, 8.82], [2.818, 1.271, 9.443], [2.787, 6.49, 9.303], [7.913, 1.079, 9.429], [7.741, 6.549, 9.272], [3.082, 3.965, 9.766], [3.295, 9.149, 9.748], [8.091, 3.763, 9.565], [8.371, 9.002, 9.782], [5.197, 1.744, 10.349], [5.069, 6.85, 10.397], [-0.04, 1.618, 10.346], [0.034, 6.897, 10.521], [1.577, 2.698, 10.532], [1.677, 8.126, 10.689], [6.494, 3.231, 10.765], [6.799, 7.878, 10.628], [4.216, 0.102, 11.007], [3.765, 5.47, 10.958], [9.036, 0.09, 11.018], [10.435, 5.726, 12.174], [0.762, 3.957, 11.782], [5.126, 4.283, 11.684], [5.861, 9.551, 11.215], [2.184, 6.352, 11.866], [10.762, -0.771, 11.341], [8.215, 8.7, 12.929], [3.292, -1.488, 12.93], [2.989, 1.889, 12.686], [10.548, 6.141, 14.643], [7.717, 5.479, 12.249], [7.775, 1.825, 12.702]], "held_atoms": [0, 1, 2, 3, 4, 5, 6, 7, 8, 9, 10, 11, 12, 13, 14, 15, 16, 17, 18, 19, 20, 21, 22, 23], "kicked_atoms": [96], "direction_of_the_kick": [0, 0, 1], "moves_of_over_0.2_Å_by_the_end_of_the_trial_at_5.589_eV": {"O 79": [0.02, 0.01, 0.23], "Hf 87": [0.06, 0.08, 0.22], "O 91": [0.05, 0.05, 0.21], "Br 96": [-0.05, -0.16, 3.2]}}, "notes_on_the_results": {"doubts": ["At 5.298 eV much binding remained where the trajectory stopped, 0.98 eV (18% of the kick). That usually means that the fragment still shares charge with the slab, which r²SCAN exaggerates. Any further loss to the slab is neglected.", "At 5.589 eV much binding remained where the trajectory stopped, 0.95 eV (17% of the kick). That usually means that the fragment still shares charge with the slab, which r²SCAN exaggerates. Any further loss to the slab is neglected."]}, "run_times": ["r²SCAN relaxation in VASP (99 atoms): 1,145 s on 16 vCPUs (AMD EPYC).", "single point in VASP (r²SCAN), 8 runs (98 to 99 atoms): 289 to 1,798 s each on 16 vCPUs (AMD EPYC, Intel Xeon).", "single points of a free atom or molecule in VASP, in several spin states (r²SCAN) (1 atoms): 54 s on 16 vCPUs (AMD EPYC).", "a leg of a r²SCAN trajectory in VASP, 8 runs (99 atoms): 1,807 to 5,894 s each on 16 vCPUs (AMD EPYC, Intel Xeon).", "single points in VASP (r²SCAN, r²SCAN+rVV10, PBEsol, RPBE), 2 runs (98 to 99 atoms): 288 to 489 s each on 16 vCPUs (AMD EPYC).", "single points of a free atom or molecule in VASP, in several spin states (r²SCAN, r²SCAN+rVV10, PBEsol, RPBE) (1 atoms): 83 s on 16 vCPUs (AMD EPYC).", "r²SCAN single point in VASP, with Bader's charges by critic2 (99 atoms): 303 s on 16 vCPUs (AMD EPYC).", "single points in VASP (r²SCAN, HSE06), 2 runs (98 to 99 atoms): 1,610 to 2,033 s each on 16 vCPUs (AMD EPYC, Intel Xeon).", "single points of a free atom or molecule in VASP, in several spin states (r²SCAN, HSE06) (1 atoms): 62 s on 16 vCPUs (Intel Xeon)."]}